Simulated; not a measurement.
{"formula": "Y2SnGe", "space_group": "P2_1/m", "property": "electric field gradients and quadrupole couplings", "method": {"name": "r²SCAN", "program": "dft", "known_error": "In our tests on 74 crystals, 83 quadrupole couplings of various elements lay typically 10% from the measured ones, and within 25% four times in five, though small ones can be far off."}, "notes": ["The gradients are for atoms at rest. Vzz is the tensor's principal value of largest size. A coupling is the size of eQVzz/h, for the isotope's tabulated quadrupole moment Q (Stone, IAEA, INDC(NDS)-0833, 2021). A site's number counts its element's sites in the structure's order.", "Spin–orbit coupling is left out, which can move the gradients at and beside Sn. In our tests it moved some heavy elements' by next to nothing, and Bi's in Bi₂Se₃ by over half."], "caution": "Some of these results are doubtful; see the notes after them.", "values": {"sites": {"Y1": {"Vzz_1e21_V_per_m2": 1.49, "asymmetry": 0.83}, "Y2": {"Vzz_1e21_V_per_m2": 1.8, "asymmetry": 0.79}, "Sn": {"Vzz_1e21_V_per_m2": -16.8, "asymmetry": 0.34}, "Ge": {"Vzz_1e21_V_per_m2": -8.15, "asymmetry": 0.72, "Vzz_axis": "at 89° to its shortest bond (to Sn)", "isotope": "73Ge", "quadrupole_coupling_size_MHz": 38.6, "highest_NQR_line_MHz": 6.16}}}, "structure": {"cell": {"a": 5.998, "b": 4.094, "c": 8.629, "beta": 108.25}, "sites": [["Y", "2e", 0.1924, 0.25, 0.422], ["Y", "2e", 0.72, 0.25, 0.94], ["Sn", "2e", 0.6182, 0.25, 0.2926], ["Ge", "2e", 0.1115, 0.25, 0.797]], "relaxed_in": "r²SCAN", "starting_structure": "a calculated one from the Alexandria database"}, "ground_state": {"method": "r²SCAN", "program": "dft", "energy_above_hull_meV_per_atom": 16, "magnetic_order": "none"}, "notes_on_the_results": {"notes": ["By Löwdin's projections, Ge's p orbital along the axis of Vzz holds 1.16 electrons, and the two across it 0.98 each on average. These counts move charge from anions to cations, so they compare only between sites with like neighbours, and to about 0.03 electron. In our tests an imbalance of under 0.2 electron followed the gradient poorly.", "At Y1, Y2 and Sn, a coarser mesh of k-points may change the gradient by up to a quarter, or by 0.04 × 10²¹ V/m² where it is small.", "Where the asymmetry is near 1, Vzz's sign and axis say little."]}, "run_times": {"this_property": ["r²SCAN single point with electric field gradients, 2 runs (8 atoms): 16 s (968 k-points) and 23 s (1,950 k-points) on 16 vCPUs (AMD EPYC).", "r²SCAN single point (8 atoms, 420 k-points): 12 s on 16 vCPUs (AMD EPYC).", "Together these used 14 vCPU-minutes."]}}